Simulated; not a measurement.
{"formula": "Mg2AgIn", "space_group": "I4/mmm", "property": "orbital make-up of the electronic states", "method": {"name": "r²SCAN, with Löwdin's projections of the states", "program": "our DFT code", "known_error": "In our tests on 61 crystals, our DFT code and VASP agreed within 0.05 eV on a centre and 1 point on a share nine times in ten, but another choice of orbitals often changes a share by 10 to 60% of itself, and typically moves a centre by 0.1 eV, or by 0.3 for an early metal's d and 0.7 for a metal's p."}, "notes": ["Our DFT code projects the states on free atoms' orbitals, made orthogonal by Löwdin's method, and our own script averages over energy, so counts and shares are approximate.", "A shell's centre is the mean energy of the middle 80% of its filled states, over all its element's atoms, and its marks are the means around their 10% and 90% points. Its count includes its share of the bonds, so a formally empty shell has one too.", "Energies are from the Fermi level, and states are counted down to −12 eV, or −17 for In 5s and In 5p. A shell may have gaps between its marks, so its centre is a mean and needn't be a level. Weight in a distant band can pull a mark far out, and the centre too.", "Densities of states are of both spins, and are converged to about 5%, except beside narrow peaks and in dips. Those at the Fermi level are averaged over about 0.1 eV, so beside a steep edge they take in its tail.", "These states are calculated without spin–orbit coupling, which would split In 5p."], "caution": "Some of these results are doubtful; see the notes after them.", "values": {"filled_shells": {"Ag 4d": {"electrons_per_atom": 9.8, "centre_eV": -5.31, "lower_mark_eV": -5.7, "upper_mark_eV": -4.6}, "In 5s": {"electrons_per_atom": 1.6, "centre_eV": -5.86, "lower_mark_eV": -8.0, "upper_mark_eV": -1.8}, "In 5p": {"electrons_per_atom": 3.4, "centre_eV": -2.77, "lower_mark_eV": -5.7, "upper_mark_eV": -0.6}}, "states_at_the_fermi_level_per_eV_per_atom": 0.33, "mean_states_per_eV_per_atom_in_ranges_from_the_fermi_level": {"−1.5 to 0 eV": 0.32, "−0.3 to 0 eV": 0.34, "0 to 0.3 eV": 0.3, "0 to 1.5 eV": 0.33}, "shares_at_the_fermi_level_percent": {"In 5p": 39, "In 5s": 8, "Ag 4d": 3, "the rest": 51}, "states_at_the_fermi_level_per_eV_per_atom_of_its_element": {"Ag 4d": 0.039, "In 5s": 0.1, "In 5p": 0.52}}, "structure": {"cell": {"a": 4.49, "c": 8.022}, "sites": [["Mg", "4d", 0, 0.5, 0.25], ["Ag", "2a", 0, 0, 0], ["In", "2b", 0, 0, 0.5]], "relaxed_in": "r²SCAN", "starting_structure": "a calculated one from the Alexandria database"}, "ground_state": {"method": "r²SCAN", "program": "our DFT code", "energy_above_hull_meV_per_atom": 36, "magnetic_order": "none"}, "notes_on_the_results": {"notes": ["Within 1.5 eV of the Fermi level the density of states, per eV and atom and averaged over about 0.1 eV, is highest (0.39) at +1.15 eV. Within 1.5 eV of the Fermi level it is lowest (0.26) at +0.40 eV.", "The rest of the states lies in shells that aren't named, such as most elements' outer s, or in no orbital, as between the atoms. At the Fermi level it is so large that the named shells are a poor description. Most metals' empty p shells aren't projected on, so their neighbours' counts and shares take in part of that weight.", "The remaining notes are on the crystal's structure and ground state.", "Another structure of this formula, one from Alexandria in space group P4/mmm, lies 20 meV per atom below the crystal."]}, "run_times": {"this_property": ["Our DFT code, r²SCAN single point with density of states (4 atoms, 9×9×9 k-mesh, 17×17×17 k-mesh for the density of states): 29 s on 4 vCPUs (Intel Xeon)."]}}